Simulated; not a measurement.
{"formula": "SnAs2Te4", "space_group": "Cmcm", "property": "relaxed structure and formation energy", "method": {"name": "r²SCAN+rVV10", "program": "dft"}, "notes": ["A learned potential took the relaxation's first steps, and DFT finished it. No distortion of lower symmetry was looked for, except any that an order of spins or orbitals brings, so the crystal may be unstable against one.", "The values with spin–orbit coupling rest on a further run, with no atom moved. All the others leave it out.", "The hull is built from a list of measured and predicted phases of these elements, in the same method. Most of those were relaxed by a learned potential and then loosely by DFT, which in a few left the potential's cell as it was.", "A label such as Te1 counts that element's sites, in the structure's order.", "The formation energy is relative to grey Sn, grey As and trigonal Te."], "caution": "Some of these results are doubtful; see the notes after them.", "values": {"formation_energy_eV_per_atom": -0.025, "energy_above_hull_meV_per_atom": 64, "cohesive_energy_eV_per_atom": 2.83, "band_gap_eV": 0.0, "states_at_fermi_level_per_eV_per_atom": 0.02, "unenhanced_sommerfeld_coefficient_mJ_per_K2_per_mol_of_atoms": 0.06, "density_g_per_cm3": 6.33, "volume_Å3_per_atom": 29.2, "magnetic_order": "none", "formation_energy_with_spin_orbit_eV_per_atom": -0.02, "band_gap_with_spin_orbit_eV": 0.0, "states_at_fermi_level_with_spin_orbit_per_eV_per_atom": 0.03, "dimensions_of_bonding": 3, "is_polar": false, "nearest_neighbours_Å": {"As–Te": 2.75, "Sn–Te": 2.89}, "neighbours": {"Sn": "6 Te (2 at 2.89 and 4 at 3.50 Å, the nearest two 91° apart) [2 more Te at 3.76 Å]", "As": "6 Te at 2.75 to 2.98 Å", "Te1": "4 As at 2.96 Å", "Te2": "2 Sn at 2.89 Å and 2 As at 2.98 Å", "Te3": "3 As (1 at 2.75 and 2 at 2.86 Å) and 2 Sn at 3.50 Å"}, "lowest_mixture_of_other_formulas": [{"formula": "As2Te3", "space_group": "C2/m", "share_of_atoms": 0.635, "formation_energy_eV_per_atom": -0.007, "structure_is_from": "the Materials Project"}, {"formula": "Sn3Te4", "space_group": "R-3m", "share_of_atoms": 0.333, "formation_energy_eV_per_atom": -0.252, "structure_is_from": "Alexandria"}, {"formula": "As", "share_of_atoms": 0.032}], "energy_above_that_mixture_meV_per_atom": 64}, "structure": {"cell": {"a": 4.14, "b": 13.683, "c": 14.435}, "sites": [["Sn", "4c", 0, 0.0771, 0.25], ["As", "8f", 0, 0.3568, 0.055], ["Te", "4a", 0, 0, 0], ["Te", "4c", 0, 0.4293, 0.25], ["Te", "8f", 0, 0.271, 0.6174]], "relaxed_in": "r²SCAN+rVV10", "before_relaxation": {"source": "a calculated one from the Alexandria database", "space_group": "Cmcm", "cell": {"a": 4.18, "b": 13.896, "c": 14.562}, "sites": [["Sn", "4c", 0, 0.0762, 0.25], ["As", "8f", 0, 0.3571, 0.0551], ["Te", "4a", 0, 0, 0], ["Te", "4c", 0, 0.4287, 0.25], ["Te", "8f", 0, 0.2694, 0.6169]]}}, "notes_on_the_results": {"notes": ["The states at the Fermi level are averaged over about 0.1 eV. Its bands overlap so little that this average may be what gives it most of them, so they and the Sommerfeld coefficient are only rough.", "Through its 4 As, Te1 shares edges with 4 Te, and corners with 12 Te (Te–As–Te 92 to 176°). Through its 2 As, Te2 shares corners with 10 Te (Te–As–Te 85 to 174°). Through its 3 As, Te3 shares edges with 3 Te, and corners with 9 Te (Te–As–Te 85 to 176°). That count leaves out Sn.", "Another structure of this formula, one built by analogy in space group R-3m, lies 33 meV per atom below the crystal. That structure has a formation energy of −0.058 eV per atom and 29.2 Å³ per atom, and is listed with 7 atoms in its primitive cell. On its own mesh of k-points, that structure's gap is 0.5 eV in r²SCAN+rVV10 (a full calculation, which looks between those k-points, may find it up to 1 eV narrower, or closed).", "No moments survive from a start with parallel spins.", "It has no gap, as the valence and conduction bands overlap, by at least 0.04 eV.", "With spin–orbit coupling it has no gap, as the valence and conduction bands overlap by at least 0.16 eV. Without it there is none, as they overlap by at least 0.04 eV. The two overlaps come from different k-points, so a change in them needn't all be the coupling's.", "Its bands, in r²SCAN+rVV10, touch or overlap only slightly, and that functional can close a real gap."], "on_the_method": {"known_error": "On compounds with a large volume per atom in our tests, it missed measured formation enthalpies by 0.06 eV per atom and volumes by 1.7% on average. Its competing phases and elements may have used any of our builds. Put on one zero, their energies agreed within 0.13 meV per atom in nine of ten, but about one magnetic run in fifty ended in another state."}}, "run_times": {"relaxation_and_ground_state": ["The learned potential PET-MAD, first guess at the structure, which DFT may not use (14 atoms): 13 s on 4 vCPUs (AMD EPYC).", "r²SCAN+rVV10 single point, 2 runs (14 atoms): 22 s (24 k-points, spin-polarised) and 22 s (80 k-points, light settings) on 4 vCPUs.", "r²SCAN+rVV10 single point, 2 runs (14 atoms): 8 s (80 k-points, spin-polarised, light settings) and 12 s (240 k-points) on 16 vCPUs (AMD EPYC).", "r²SCAN+rVV10 relaxation, 2 runs (14 atoms): 12 s (48 k-points, 7 steps) and 18 s (96 k-points, 6 steps) on 16 vCPUs (Intel Xeon).", "r²SCAN+rVV10 single point with band energies, 3 runs (14 atoms, 180 k-points): from 11 s (bands at 10 k-points) to 19 s (bands at 130 k-points) on 16 vCPUs, summing to 48 s.", "r²SCAN+rVV10 single point with density of states (14 atoms, 54 k-points, 432-point k-mesh for the density of states): 40 s on 16 vCPUs (Intel Xeon).", "r²SCAN+rVV10+SOC single point with density of states (14 atoms, 54 k-points, 432-point k-mesh for the density of states): 35 s on 16 vCPUs (AMD EPYC).", "r²SCAN+rVV10+SOC single point with band energies (14 atoms, 54 k-points, bands at 11 k-points): 17 s on 16 vCPUs (AMD EPYC).", "Together these used 54 vCPU-minutes."]}}